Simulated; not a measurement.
{"material": "P6₃/mmc Ho(0001) on P6/mmm ZrB₂(10-11)", "family": "joints between two conductors", "design": {"substrate": "ZrB2", "film": "Ho", "fit": 1}, "method": "One abrupt interface between two stoichiometric slabs in vacuum, at 0 K, with the film strained to the substrate. Indices are on the axes of each space group's standard setting. Each crystal was relaxed beforehand in r²SCAN+rVV10 in VASP. The learned potential PET-MAD ranked its faces and endings, and with D3 chose the arrangement, and but for magnetic metals and some other magnets set the film's thinning and inner displacements and each slab's far face, which DFT holds as they are. r²SCAN+rVV10 in our DFT code (PAW, 480 eV, dipole correction) relaxed up to 6 Å on each side of the interface, and the same atoms of each slab alone, for up to three pairs of endings. The values are those of the pair with the highest work of separation less the cost of its two cuts, which is the potential's less what the bare slabs gain in DFT.", "check_against_measurements": {"summary": "The works were compared with published values for 30 pairs. The 6 pairs of solid elements, whose values rest on estimated surface energies, were 0.27 J/m² off (root mean square), but the 24 of a metal on a carbide, nitride or boride, mostly measured as liquid drops and then raised by 28% (the median by which the solid metals' calculated surface energies exceed their liquids' measured surface tensions), were 1.3 J/m² too high on average, and their differences hardly beat predicting none (1.15 against 1.26 J/m²). The work functions of 41 faces, nearly all of elements, were 0.31 eV off, and 0.11 eV too low on average. Works between other compounds, and the distance, are unchecked. About a fifth of the library was added after this comparison: most of its magnets, ordered alloys and semimetals, every crystal of over 24 atoms, and those with Pr, Nd or a noble gas.", "properties": {"work of separation": {"bar": "missed, with an error in a change of 1.18 J/m², against a bar of 0.45 and 1.44 for predicting no change", "least_change_taken_as_resolved": "1.45 J/m²"}, "contact potential": {"bar": "missed, with an error in a change of 0.41 eV, against a bar of 0.30 and 0.82 for predicting no change", "least_change_taken_as_resolved": "0.45 eV"}}}, "known_limit": "Where our DFT code holds a lanthanide's 4f shell in the core, it uses pslibrary's PAW files with an added f projector. That projector was set by agreement with VASP, so a repeat in VASP isn't wholly independent.", "warnings": ["The 4f electrons of Ho are held in the core, as for a trivalent atom, by pslibrary's PAW files with an added f projector that was set by agreement with VASP.", "Nothing tests how far the two crystals would react in time, or whether this interface could be grown. Other faces, endings or oxygen contents can give very different values."], "substrate": {"formula": "ZrB2", "space_group": "P6/mmm", "lattice_lengths_A": [3.165, 3.165, 3.547], "face": "(10-11)", "cells_in_the_ending": 1, "outer_planes_before_relaxing": "B, Zr at 0.4 Å, B at 0.7 Å, B at 2.2 Å", "on_the_relaxed_bare_face": "each element's outermost atom lies at a depth of 0.0 Å for B and 0.2 Å for Zr", "bare_work_function_eV": 4.16}, "film": {"formula": "Ho", "space_group": "P6_3/mmc", "lattice_lengths_A": [3.595, 3.595, 5.544], "face": "(0001)", "cells_in_the_ending": 1, "outer_planes_before_relaxing": "Ho, Ho at 2.8 Å", "note": "The lattice lengths are the unstrained crystal's, and the bare levels the strained film's.", "bare_work_function_eV": 3.34}, "fit": "5 cells of Ho(0001) on 4 of ZrB₂(10-11), with [1-100] along [1-210], in 56.7 Å² and 97 atoms; the film is strained by +1.7% and −0.2% in the plane and −0.6% along its normal", "values": {"work_of_separation_J_per_m2": 3.22, "shortest_distance_across_A": 2.56, "contact_potential_eV": -0.81}, "standard_errors": {}, "definitions": {"work_of_separation_J_per_m2": "The energy to part the interface into two relaxed slabs, with the film still strained.", "shortest_distance_across_A": "The shortest distance between an atom of the substrate and one of the film.", "contact_potential_eV": "The film's work function less the substrate's, on the bare faces that join."}, "search": ["the learned potential PET-MAD, with D3's dispersion, relaxed 32 placings, and has a work of separation of 3.26 J/m² for this one", "ZrB₂ ends, before relaxing and in one cell of its face, in B, Zr at 0.4 Å, B at 0.7 Å, B at 2.2 Å", "Ho ends, before relaxing and in one cell of its face, in Ho, Ho at 2.8 Å", "the potential has no spin, and was given Y in place of Ho"], "other_endings": [], "bonding": "shortest distance across 2.56 Å (Ho–B, the film's atom first); contacts within 1.17 times their covalent radii and 0.7 Å of both atoms' shortest: Ho–B 22.9 per nm² at 2.56–3.16 Å, Ho–Zr 10.6 per nm² at 2.97–3.47 Å", "structure": {"cell_A": [[6.329, 0.0, 0.0], [-3.165, 8.965, 0.0], [0.0, 0.0, 38.4]], "symbols": "B Zr B B Zr B B Zr B B Zr B B Zr B B Zr B B Zr B B Zr B B Zr B B Zr B B Zr B B Zr B B Zr B B Zr B B Zr B B Zr B B Zr B B Zr B B Zr B B Zr B B Zr B B Zr B B Zr B B Zr B Ho Ho Ho Ho Ho Ho Ho Ho Ho Ho Ho Ho Ho Ho Ho Ho Ho Ho Ho Ho Ho Ho Ho Ho Ho", "substrate_atoms": 72, "positions_from_the_learned_potential_A": [[0.0, 2.47, 6.69], [1.58, 0.57, 6.93], [1.58, 3.08, 7.16], [1.58, 4.23, 8.71], [-0.0, 2.26, 9.11], [1.58, 0.31, 9.42], [1.58, 1.42, 10.89], [1.58, 3.95, 11.24], [0.0, 1.98, 11.6], [-0.0, 3.09, 13.04], [1.58, 1.12, 13.4], [1.58, 3.65, 13.76], [-0.0, 0.27, 15.23], [-0.0, 2.79, 15.55], [1.58, 0.82, 15.94], [1.57, 1.96, 17.41], [-0.0, 0.02, 17.73], [-0.01, 2.54, 18.02], [-1.58, 6.95, 6.69], [0.0, 5.05, 6.93], [0.0, 7.56, 7.16], [0.0, 8.71, 8.71], [-1.58, 6.75, 9.11], [-0.0, 4.79, 9.42], [0.0, 5.9, 10.89], [0.0, 8.43, 11.24], [-1.58, 6.46, 11.6], [-1.58, 7.58, 13.04], [0.0, 5.61, 13.39], [0.0, 8.13, 13.77], [-1.58, 4.76, 15.18], [-1.58, 7.27, 15.57], [0.02, 5.32, 15.91], [0.02, 6.44, 17.4], [-1.58, 4.52, 17.61], [-1.56, 6.98, 18.03], [3.17, 2.47, 6.69], [4.75, 0.57, 6.93], [4.75, 3.08, 7.16], [4.75, 4.23, 8.71], [3.16, 2.26, 9.11], [4.75, 0.31, 9.42], [4.75, 1.42, 10.89], [4.75, 3.95, 11.24], [3.16, 1.98, 11.6], [3.16, 3.09, 13.04], [4.75, 1.12, 13.4], [4.75, 3.65, 13.76], [3.16, 0.27, 15.23], [3.16, 2.79, 15.55], [4.74, 0.82, 15.94], [4.74, 1.98, 17.4], [3.15, 0.02, 17.74], [3.14, 2.52, 18.02], [1.58, 6.95, 6.69], [3.17, 5.05, 6.93], [3.17, 7.56, 7.16], [3.17, 8.71, 8.71], [1.58, 6.75, 9.11], [3.16, 4.79, 9.42], [3.16, 5.9, 10.89], [3.16, 8.43, 11.24], [1.58, 6.46, 11.6], [1.58, 7.58, 13.04], [3.16, 5.61, 13.39], [3.16, 8.13, 13.77], [1.58, 4.76, 15.2], [1.59, 7.28, 15.58], [3.16, 5.32, 15.9], [3.17, 6.45, 17.4], [1.6, 4.49, 17.7], [1.59, 7.0, 18.14], [0.8, 1.54, 31.71], [-1.29, 8.72, 28.97], [0.8, 1.55, 26.12], [-1.34, 8.66, 23.03], [1.49, 1.8, 20.07], [0.8, 5.12, 31.71], [1.87, 3.34, 28.97], [0.8, 5.14, 26.12], [1.93, 3.39, 23.12], [0.06, 5.95, 20.07], [3.96, 3.33, 31.71], [5.03, 1.54, 28.97], [3.96, 3.34, 26.12], [5.1, 1.6, 23.4], [4.64, 2.86, 20.15], [0.8, 8.71, 31.71], [1.87, 6.92, 28.97], [0.8, 8.72, 26.12], [1.85, 6.89, 23.41], [1.47, 8.77, 20.72], [-2.37, 6.92, 31.71], [-1.29, 5.13, 28.97], [-2.37, 6.93, 26.12], [-1.28, 5.14, 23.3], [3.3, 6.24, 20.09]], "relaxed_positions_A": [[0.0, 2.47, 6.69], [1.58, 0.57, 6.93], [1.58, 3.08, 7.16], [1.58, 4.23, 8.71], [-0.0, 2.26, 9.11], [1.58, 0.31, 9.42], [1.58, 1.42, 10.89], [1.58, 3.95, 11.24], [0.0, 1.98, 11.6], [0.0, 3.09, 13.04], [1.58, 1.13, 13.41], [1.58, 3.66, 13.76], [-0.0, 0.28, 15.24], [-0.01, 2.81, 15.57], [1.57, 0.84, 15.94], [1.56, 1.97, 17.43], [0.0, 0.04, 17.73], [-0.02, 2.56, 18.04], [-1.58, 6.95, 6.69], [0.0, 5.05, 6.93], [0.0, 7.56, 7.16], [0.0, 8.71, 8.71], [-1.58, 6.75, 9.11], [-0.0, 4.79, 9.42], [0.0, 5.9, 10.89], [0.0, 8.43, 11.24], [-1.58, 6.46, 11.6], [-1.58, 7.58, 13.04], [0.0, 5.62, 13.4], [0.0, 8.14, 13.77], [-1.58, 4.78, 15.2], [-1.58, 7.29, 15.58], [0.02, 5.34, 15.92], [0.02, 6.45, 17.42], [-1.58, 4.53, 17.63], [-1.55, 6.99, 18.02], [3.17, 2.47, 6.69], [4.75, 0.57, 6.93], [4.75, 3.08, 7.16], [4.75, 4.23, 8.71], [3.16, 2.26, 9.11], [4.75, 0.31, 9.42], [4.75, 1.42, 10.89], [4.75, 3.95, 11.24], [3.16, 1.98, 11.6], [3.16, 3.09, 13.04], [4.75, 1.13, 13.41], [4.75, 3.66, 13.76], [3.16, 0.28, 15.24], [3.16, 2.81, 15.57], [4.74, 0.85, 15.96], [4.73, 2.0, 17.42], [3.14, 0.02, 17.76], [3.13, 2.53, 18.04], [1.58, 6.95, 6.69], [3.17, 5.05, 6.93], [3.17, 7.56, 7.16], [3.17, 8.71, 8.71], [1.58, 6.75, 9.11], [3.16, 4.79, 9.42], [3.16, 5.9, 10.89], [3.16, 8.43, 11.24], [1.58, 6.46, 11.6], [1.58, 7.58, 13.04], [3.16, 5.62, 13.4], [3.16, 8.14, 13.77], [1.59, 4.77, 15.22], [1.59, 7.3, 15.6], [3.16, 5.34, 15.93], [3.18, 6.47, 17.42], [1.6, 4.49, 17.71], [1.6, 6.99, 18.16], [0.75, 1.61, 31.49], [-1.34, 8.79, 28.75], [0.76, 1.62, 25.89], [-1.37, 8.73, 22.93], [1.46, 1.8, 20.06], [0.75, 5.2, 31.49], [1.83, 3.41, 28.75], [0.76, 5.21, 25.89], [1.95, 3.51, 22.99], [0.13, 5.9, 20.09], [3.92, 3.4, 31.49], [4.99, 1.62, 28.75], [3.92, 3.42, 25.89], [5.1, 1.7, 23.24], [4.61, 2.91, 20.11], [0.75, 8.78, 31.49], [1.83, 7.0, 28.75], [0.76, 8.8, 25.89], [1.82, 6.96, 23.29], [1.44, 8.82, 20.73], [-2.41, 6.99, 31.49], [-1.34, 5.2, 28.75], [-2.41, 7.0, 25.89], [-1.27, 5.22, 23.18], [3.39, 6.48, 20.11]], "largest_force_eV_per_A": 0.074}, "run_times": ["structure search with the learned potential PET-MAD and D3 (97 atoms): 125 s on 16 vCPUs (AMD EPYC).", "r²SCAN+rVV10 relaxation of a slab in our DFT code, 3 runs (25 to 97 atoms): 54 to 305 s each on 16 vCPUs (AMD EPYC).", "r²SCAN+rVV10 single point of a slab in our DFT code, 3 runs (25 to 97 atoms): 34 to 328 s each on 16 vCPUs (AMD EPYC)."]}